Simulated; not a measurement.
{"step": "CCCHCHCC* → CHCHCC* + C2*", "face": "C54-TiSi₂(131)", "about": "Part of a network of reactions for the thermal atomic layer deposition of TiSi2 on itself. The slab was cut from the crystal at rev-vdW-DF2's lattice (a = 4.805, b = 8.267, c = 8.541 Å), and is 7.5 Å thick, with its lowest 50% of atoms held and Si and Ti outermost. In rev-vdW-DF2 its surface energy is 10% above that of the lowest face that was tried, (111), at chemical potentials midway between those of the film's equilibria with its two neighbouring solids. In rev-vdW-DF2's tests of this slab with Cl, CO and an adatom, a finer k-mesh than the energies' moved an energy of adsorption by up to 0.01 eV (0.8%), a wider cell (where the site was the same) by 0.008 eV (0.5%), and more held layers by 0.01 eV (0.7%), where the percentages are of those energies' mean size. By rev-vdW-DF2's static energies this ending would take up more Si even at the film's Si-poor limit, so a lone fragment here binds to a face that would probably be partly covered. The film is taken to be this form of the crystal, though it may grow in another, or be amorphous.", "method": "Plane-wave PAW DFT in our DFT code. rev-vdW-DF2 made the structures and vibrations, from starts that learned potentials proposed, and r²SCAN+rVV10, optB88-vdW and RPBE are single points on those structures. optB88-vdW is close kin to rev-vdW-DF2, so their agreement shows little, and RPBE has no dispersion, so it binds large fragments too weakly. A star marks what is adsorbed. Each fragment is alone in its cell on a clean face, where a film that grows is crowded and rough. Energies are electronic, with no zero-point energy unless they say so. The slab is Ti24Si48, with its lowest 36 atoms held, in a cell of 1.11 nm² by 25 Å, with a dipole correction. Its k-mesh is 2×2 shifted for structures and 3×3 shifted for energies, which are extrapolated from a Gaussian smearing of 0.2 eV. Each energy had a search for lower electronic states. rev-vdW-DF2's also tested for a magnet, and the other methods have spin only where it found one. Wavenumbers are with the slab held still, so by the reduced mass the stretch of a bond to one of its atoms is too low, by up to about half where that atom is much the lighter. Reactants and products are each at their lowest found, and apart, from runs that aren't among those timed here. Atoms count as bonded within 1.22 times the sum of their covalent radii plus 0.1 Å, and hollows of different stacking aren't told apart.", "search": "The learned potential PET-MAD began 18 scans and 40 guesses with the bonds half made, and refined the lowest, which it also tried at 24 other places. Another learned potential climbed from 32 copies of the lowest tops. DFT tried 3 of the lowest paths, and a lower one may exist. Moves between sites and conformers are taken to be faster than the step. One calculator jumped between all these structures, which is the likely cause of any warning on its trajectory's energy.", "known_errors": ["Against 15 barriers of small molecules on Ru, Rh, Ir and NiAl, derived from measurements (three are those of functionals that match molecular beams, one of them RPBE), the mean absolute error was 0.41 eV (46% of the mean size) in rev-vdW-DF2, 0.50 (55%) in r²SCAN+rVV10, 0.35 (39%) in optB88-vdW and 0.16 (18%) in RPBE. On average rev-vdW-DF2 put the 7 from the gas 0.56 eV (77%) too low, the 5 splittings on the surface 0.29 eV (31%) too low and the 3 recombinations 0.28 eV (22%) too high. In rev-vdW-DF2, 29 differences between them of over 0.2 eV (0.87 on average) were 58% off, and 86% had the right sign. So rev-vdW-DF2 missed our pass mark (0.2 eV and 25%, with differences under 50% off and 85% right in sign). RPBE met it. Trends between faces are barely tested. No measured case had a halogen, a precursor or a large ligand, or was on Mo or a silicide.", "A random 162 steps were searched again on PET-MAD alone, about three times as hard and from another seed. In rev-vdW-DF2 its top was over 0.1 eV lower (about 14% of a typical barrier) in 24, and that much higher in 11. Only 10 of the lower ones were converged saddles that lead to the products, and those were at most 0.5 eV lower.", "As a test of the program alone, VASP made r²SCAN+rVV10 single points on the same structures for 1099 steps of smaller fragments without spin. Its barriers differed from our DFT code's by a mean 0.004 eV (0.6% of their mean size), and by at most 0.03."], "outcome": "The top is a saddle that was converged on DFT's forces, with a negative curvature along its mode. DFT relaxations from its two sides gave the structures before and after it. Those could stop at 0.05 eV/Å, so either may be a shelf and no true minimum. The saddle's mode hardly changes the reacting C–C distance, so it's mainly another motion, such as a turn, a slide or an approach to the slab.", "top_above_the_reactants_eV": {"rev-vdW-DF2": 1.74, "r²SCAN+rVV10": 1.78, "optB88-vdW": 1.69, "RPBE": 1.74, "range": "0.09 eV, 5% of their mean size (0.09 eV without RPBE)"}, "reaction_energy_eV": {"rev-vdW-DF2": 0.14, "r²SCAN+rVV10": 0.08, "optB88-vdW": 0.1, "RPBE": 0.11, "range": "0.06 eV, 56% of their mean size (0.06 eV without RPBE)", "signs": "agree"}, "rates": {"about": "By transition-state theory, at kT/h over the highest in free energy of the top and the two sides, with no tunnelling, diffusion or count of equivalent paths. Where two fragments meet, a constant is per site, and is to be multiplied by both coverages. The adsorbate's atoms vibrate harmonically on a rigid slab, with imaginary modes and those under 50 cm⁻¹ raised to that, which understates the entropy of what is loosely bound.", "°C": [200, 300, 400], "forward": {"rev-vdW-DF2_zero_point_change_to_the_top_eV": -0.05, "rev-vdW-DF2_prefactor_over_the_top_at_300_°C_per_s": "1.2e+13", "log10_rate_constant_per_s": {"rev-vdW-DF2": [-4.9, -1.7, 0.5], "r²SCAN+rVV10": [-5.4, -2.1, 0.2], "optB88-vdW": [-4.5, -1.3, 0.9], "RPBE": [-5.0, -1.8, 0.5], "range": [0.9, 0.8, 0.7], "range_without_RPBE": [0.9, 0.8, 0.7]}}, "backward": {"rev-vdW-DF2_zero_point_change_to_the_top_eV": 0.0, "rev-vdW-DF2_prefactor_over_the_top_at_300_°C_per_s": "8.6e+12", "log10_rate_constant_per_s": {"rev-vdW-DF2": [-4.1, -1.1, 1.0], "r²SCAN+rVV10": [-5.1, -2.0, 0.3], "optB88-vdW": [-4.1, -1.1, 1.0], "RPBE": [-4.4, -1.4, 0.8], "range": [1.0, 0.9, 0.7], "range_without_RPBE": [1.0, 0.9, 0.7]}}}, "in_rev-vdW-DF2": {"apart": {"CCCHCHCC*": "C to 2 Si and 1 Ti (×2); C to 1 Si and 1 Ti (×2); C to 1 Ti (×2)", "C2*": "C to 2 Si and 1 Ti (×2)", "CHCHCC*": "C to 2 Si and 1 Ti; C to 1 Si and 1 Ti (×2); C to 1 Ti"}, "along_the_path": {"before": {"eV_against_the_top_on_the_structures_mesh": -0.48, "parting_C5–C7_Å": 1.59, "bonded": "C to 2 Si and 1 Ti (×2); C to 1 Si and 1 Ti (×3); C to 1 Ti"}, "top": {"eV_against_the_top_on_the_structures_mesh": 0.0, "parting_C5–C7_Å": 2.26, "bonded": "C to 2 Si and 1 Ti (×3); C to 1 Si and 1 Ti (×2); C to 1 Ti"}, "after": {"eV_against_the_top_on_the_structures_mesh": -0.42, "parting_C5–C7_Å": 2.47, "bonded": "C to 2 Si and 1 Ti (×4); C to 1 Ti; C to 1 Si and 1 Ti"}}, "at_the_top": {"bonds_to_the_slab_Å": {"C1–Ti(s)": [1.99], "C1–Si(s)": [2.0, 2.12], "C2–Si(s)": [2.0], "C2–Ti(s)": [2.33], "C3–Ti(s)": [2.4], "C5–Si(s)": [1.92], "C5–Ti(s)": [2.48], "C7–Si(s)": [1.98, 2.18], "C7–Ti(s)": [1.99], "C8–Ti(s)": [2.01], "C8–Si(s)": [2.09, 2.12]}, "own_bonds_Å": {"C1–C2": 1.43, "C2–C3": 1.43, "C3–H4": 1.1, "C3–C5": 1.41, "C5–H6": 1.09, "C7–C8": 1.35}, "bader_charge_e": -4.74, "bader_charges_e": {"C1": -1.27, "C2": -0.76, "C3": -0.1, "H4": 0.06, "C5": -0.67, "H6": 0.06, "C7": -1.06, "C8": -1.0}, "work_function_eV": {"clean": 4.38, "with_it": 4.42}, "d_band_centre_of_the_bonded_atoms_when_clean_eV": 0.95, "largest_move_of_a_slab_atom_Å": 0.56, "wavenumbers_cm-1": "145 195 275 297 352 371 396 410 425 454 554 561 578 688 793 910 973 1113 1232 1276 1357 1372 3014 3057", "structure_Å": "C1 0.00 0.00 0.79; C2 -1.28 -0.62 0.94; C3 -1.86 -1.29 2.05; H4 -1.24 -1.49 2.94; C5 -3.20 -1.72 2.01; H6 -3.57 -2.28 2.88; C7 -3.65 -3.52 0.71; C8 -4.70 -4.37 0.76; Si(s) 0.31 -1.49 -0.68; Si(s) -0.67 1.66 -0.11; Ti(s) 1.74 0.50 -0.04; Si(s) -2.50 -0.27 -0.60; Ti(s) -1.94 -2.70 0.11; Si(s) -4.31 -1.46 0.46; Si(s) -3.32 -4.82 -0.73; Si(s) -6.16 -3.53 -0.53; Ti(s) -5.56 -5.98 -0.07"}}, "doubts": ["Some of these results are doubtful; see the notes after them."], "notes_on_the_results": {"doubts": ["On a rigid slab the saddle has no imaginary mode, so its lowest one is left out of the rates."]}, "run_times": ["a search for a fragment's poses with the learned potential PET-MAD (80 atoms): 618 s on 16 vCPUs (AMD EPYC).", "a search for a step's saddles with the learned potential PET-MAD (80 atoms): 762 s on 16 vCPUs (AMD EPYC).", "rev-vdW-DF2 search for a saddle and its ends in our DFT code, with the learned potential PET-MAD choosing the steps, 2 runs (80 atoms): 467 to 559 s each on 16 vCPUs (AMD EPYC, Intel Xeon).", "rev-vdW-DF2 relaxation of a slab in our DFT code (72 atoms): 31 s on 16 vCPUs (AMD EPYC).", "rev-vdW-DF2 single point on a slab in our DFT code, with a search for lower electronic states, 3 runs (72 to 80 atoms): 14 to 344 s each on 16 vCPUs (AMD EPYC).", "r²SCAN+rVV10 single point on a slab in our DFT code, with a search for lower electronic states, 2 runs (72 to 80 atoms): 104 to 138 s each on 16 vCPUs (AMD EPYC).", "optB88-vdW single point on a slab in our DFT code, with a search for lower electronic states, 2 runs (72 to 80 atoms): 31 to 59 s each on 16 vCPUs (AMD EPYC, Intel Xeon).", "RPBE single point on a slab in our DFT code, with a search for lower electronic states, 2 runs (72 to 80 atoms): 33 to 40 s each on 16 vCPUs (AMD EPYC, Intel Xeon).", "searches for saddles and their ends with a learned potential, and not DFT (80 atoms): 34 s on one shared H100.", "rev-vdW-DF2 force constants of an adsorbate by finite differences in our DFT code, 2 runs (80 atoms): 329 to 929 s each on 16 vCPUs (Intel Xeon)."]}